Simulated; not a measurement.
{"formula": "CsAgF3", "space_group": "I4/mcm", "property": "electronic permittivity and Born charges", "method": {"name": "HSE06 perturbation theory, with the ions held, on the structure from r²SCAN, in its magnetic order", "program": "dft", "known_error": "In our tests of HSE06 on 15 magnetic insulators, beside four in which it gave no value or didn't finish, the electronic permittivity was typically 6% from the measured one, and no crystal's mean error was much over 10%, except in two compounds of Eu, whose values were 20 and 51% too high, but no tested crystal had a moment on a 4d or 5d metal."}, "notes": ["The indices and the reflectance, at normal incidence, hold well below the gap and above the vibrations, and the polarisability is by Clausius and Mossotti's relation. A single permittivity is a mean over directions, and the single index and the reflectance follow from the mean electronic permittivity. The principal indices are listed lowest first, and the birefringence is their spread.", "Tensors have x along a and y in the plane of a and b, and a Born tensor is that of the atom at its site's listed position, with a row for each direction of the field. An element's sites are numbered in the structure's order.", "The structure's stability wasn't tested in HSE06.", "The remaining notes are on the crystal's structure and ground state.", "r²SCAN can choose the wrong magnetic order, or give one to a crystal that really has none."], "caution": "Some of these results are doubtful; see the notes after them.", "values": {"electronic_permittivity": 3.56, "refractive_index": 1.89, "principal_refractive_indices": [1.799, 1.799, 2.052], "birefringence": 0.254, "reflectance_below_the_gap": 0.094, "electronic_polarisability_Å3_per_formula_unit": 9.82, "electronic_permittivity_tensor": [[3.24, 0, 0], [0, 3.24, 0], [0, 0, 4.21]], "born_charges_e": [{"site": "Cs", "mean": 1.36, "tensor": [[1.37, 0, 0], [0, 1.37, 0], [0, 0, 1.36]]}, {"site": "Ag", "mean": 2.44, "tensor": [[2.27, 0.45, 0], [0.45, 2.27, 0], [0, 0, 2.79]]}, {"site": "F1", "mean": -1.3, "tensor": [[-0.77, 0, 0], [0, -0.77, 0], [0, 0, -2.38]]}, {"site": "F2", "mean": -1.25, "tensor": [[-1.44, -0.48, 0], [-0.48, -1.44, 0], [0, 0, -0.88]]}]}, "structure": {"cell": {"a": 6.451, "c": 8.585}, "sites": [["Cs", "4a", 0, 0, 0.25], ["Ag", "4d", 0, 0.5, 0], ["F", "4b", 0, 0.5, 0.25], ["F", "8h", 0.2279, 0.7279, 0]], "relaxed_in": "r²SCAN", "starting_structure": "a measured one from the Crystallography Open Database"}, "ground_state": {"method": "r²SCAN", "program": "dft", "energy_above_hull_meV_per_atom": 0, "magnetic_order": "antiferromagnetic"}, "notes_on_the_results": {"notes": ["Where the gap without exact exchange is narrow or closed, as it is here, HSE06's electronic permittivity can be far off.", "The remaining notes are on the crystal's structure and ground state.", "Without a U, the gap in r²SCAN of a compound with moments on an open d shell can be several times too narrow."]}, "run_times": {"this_property": ["HSE06 single point (20 atoms, 36 k-points, spin-polarised): 33 s on 16 vCPUs (AMD EPYC).", "HSE06 DFPT permittivity and Born charges with their ground state (20 atoms, 36 k-points, further k-points of its own for the field's response, spin-polarised): 8.4 min on 32 vCPUs (AMD EPYC).", "Together these used 4.6 vCPU-hours."]}}